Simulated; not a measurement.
{"formula": "Al2GeTe4", "space_group": "I-4", "property": "electric field gradients and quadrupole couplings", "method": {"name": "r²SCAN+rVV10", "program": "dft", "known_error": "In our tests on 74 crystals, 83 quadrupole couplings of various elements lay typically 10% from the measured ones, and within 25% four times in five, though small ones can be far off."}, "notes": ["The gradients are for atoms at rest. Vzz is the tensor's principal value of largest size. A coupling is the size of eQVzz/h, for the isotope's tabulated quadrupole moment Q (Stone, IAEA, INDC(NDS)-0833, 2021). A site's number counts its element's sites in the structure's order.", "Spin–orbit coupling is left out, which can move the gradients at and beside Te. In our tests it moved some heavy elements' by next to nothing, and Bi's in Bi₂Se₃ by over half.", "The remaining notes are on the crystal's structure and ground state.", "Without spin–orbit coupling, a narrow gap in r²SCAN+rVV10 of a compound of Sb, Te, Hg or Tl can be too wide as well as too narrow."], "structure": {"cell": {"a": 6.385, "c": 11.414}, "sites": [["Al", "2a", 0, 0, 0], ["Al", "2c", 0, 0.5, 0.25], ["Ge", "2b", 0, 0, 0.5], ["Te", "8g", 0.2257, 0.2365, 0.8604]], "relaxed_in": "r²SCAN+rVV10", "starting_structure": "a calculated one from the Open Quantum Materials Database"}, "values": {"sites": {"Al1": {"Vzz_1e21_V_per_m2": -0.46, "asymmetry": 0.0, "Vzz_axis": "along c", "isotope": "27Al", "quadrupole_coupling_size_MHz": 1.63, "highest_NQR_line_MHz": 0.488}, "Al2": {"Vzz_1e21_V_per_m2": 0.73, "asymmetry": 0.0, "Vzz_axis": "along c", "isotope": "27Al", "quadrupole_coupling_size_MHz": 2.59, "highest_NQR_line_MHz": 0.778}, "Ge": {"Vzz_1e21_V_per_m2": 1.5, "asymmetry": 0.0, "isotope": "73Ge", "quadrupole_coupling_size_MHz": 7.09, "highest_NQR_line_MHz": 1.18}, "Te": {"Vzz_1e21_V_per_m2": -21.2, "asymmetry": 0.38}}}, "ground_state": {"method": "r²SCAN+rVV10", "program": "dft", "energy_above_hull_meV_per_atom": 98, "magnetic_order": "none"}, "notes_on_the_results": {"notes": ["By Löwdin's projections, Al1's p orbital along the axis of Vzz holds 0.64 electrons, and the two across it 0.61 each on average; Al2's p orbital along the axis of Vzz holds 0.60 electrons, and the two across it 0.62 each on average. These counts move charge from anions to cations, so they compare only between sites with like neighbours, and to about 0.03 electron. In our tests an imbalance of under 0.2 electron followed the gradient poorly."]}, "run_times": {"this_property": ["r²SCAN+rVV10 single point with electric field gradients (7 atoms, 200 k-points): 22 s on 4 vCPUs (AMD EPYC).", "r²SCAN+rVV10 single point (7 atoms, 200 k-points): 31 s on 4 vCPUs (AMD EPYC).", "Together these used 3.5 vCPU-minutes."]}}